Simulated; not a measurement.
{"formula": "PtCr2O6", "space_group": "Pnnm", "property": "plasma frequency and Fermi velocity", "method": {"name": "r²SCAN+U (U = 1 eV on Cr)", "program": "The DFT code and BoltzTraP2 26.3.1", "known_error": "In our tests on 28 metals, its plasma frequencies missed the measured ones by 13% in the median and were mostly too high, most of all in the magnets Fe and FeSn, at 1.7 and 2.6 times the measured."}, "notes": ["BoltzTraP2 interpolated the bands from 3432 irreducible k-points. The sums over the Fermi surface are at 300 K, without spin–orbit coupling. The plasma frequency is Drude's, unscreened. All electrons are taken to have one mean free path λ, which isn't calculated. Correlations that make electrons heavier are left out.", "These figures depend on the U, and this method can leave a real Mott insulator metallic.", "These are the figures of the magnetic order that is given, and can change much with that order.", "The remaining notes are on the crystal's structure and ground state.", "r²SCAN+U can choose the wrong magnetic order, or give one to a crystal that really has none."], "caution": "Some of these results are doubtful; see the notes after them.", "structure": {"cell": {"a": 4.461, "b": 5.151, "c": 8.176}, "sites": [["Pt", "2a", 0, 0, 0], ["Cr", "4f", 0, 0.5, 0.1859], ["O", "4g", 0.2011, 0.3438, 0], ["O", "8h", 0.2366, 0.8254, 0.1724]], "relaxed_in": "r²SCAN+U (U = 1 eV on Cr)", "starting_structure": "a calculated one from the Alexandria database"}, "values": {"plasma_frequency_eV": 1.12, "rms_fermi_velocity_1e5_m_per_s": 1.84, "resistivity_times_mean_free_path_1e-16_ohm_m2": 79.2, "lowest_plasma_frequency_eV": 0.37, "highest_plasma_frequency_eV": 1.56, "resistivity_times_mean_free_path_along_best_axis_1e-16_ohm_m2": 41.1, "resistivity_times_mean_free_path_along_worst_axis_1e-16_ohm_m2": 528, "spin_polarisation_of_current_percent": 100}, "ground_state": {"method": "r²SCAN+U", "program": "dft", "energy_above_hull_meV_per_atom": 63, "magnetic_order": "ferromagnetic"}, "notes_on_the_results": {"notes": ["The plasma frequency is 1.56 eV along a, 1.08 along c and 0.37 along b, with a root mean square of 1.12.", "The resistivity times λ is 41.1 × 10⁻¹⁶ Ω m² along a, 85.8 along c and 528 along b, with a harmonic mean of 79.2.", "The mean plasma frequency is 1.12 eV for the majority spin and 0.00 eV for the minority spin, which add in squares. In these sums the two spins have 0.15 and 0.00 states per eV and atom. With one relaxation time, the current's spin polarisation is 100%, in favour of the majority spin.", "In this method it has few carriers, whose number rests on a slight overlap of the bands, so these figures are only rough.", "The remaining notes are on the crystal's structure and ground state.", "The gap depends on the magnetic order: on the k-points of the final runs in r²SCAN+U, an order with opposed spins at +18.1 meV per Cr has a gap of about 0.6 eV, where the given order has none.", "The crystal comes out as a metal with its U, which suits insulators: a U favours moments, and an order of charges or orbitals that would open a gap can be missed."]}, "run_times": {"this_property": ["r²SCAN+U single point with band energies, 17 runs (18 atoms, 512 k-points, spin-polarised): from 33 s (bands at 80 k-points) to 63 s (bands at 490 k-points) on 16 vCPUs (AMD EPYC), summing to 15 min.", "BoltzTraP2, band interpolation and Boltzmann transport, 4 runs (18 atoms): from 4 s (5 bands, 80 irreducible k-points) to 12 s (7 bands, 1,254 irreducible k-points) on 4 vCPUs (AMD EPYC), summing to 25 s.", "BoltzTraP2, band interpolation and Boltzmann transport (18 atoms, 7 bands, 3,432 irreducible k-points): 40 s on 32 vCPUs (AMD EPYC).", "Together these used 4.3 vCPU-hours."]}}